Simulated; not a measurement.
{"formula": "Li4RaBi2", "space_group": "R-3m", "property": "electric field gradients and quadrupole couplings", "method": {"name": "r²SCAN+rVV10", "program": "dft", "known_error": "In our tests on 74 crystals, 83 quadrupole couplings of various elements lay typically 10% from the measured ones, and within 25% four times in five, though small ones can be far off."}, "notes": ["The gradients are for atoms at rest. Vzz is the tensor's principal value of largest size. A coupling is the size of eQVzz/h, for the isotope's tabulated quadrupole moment Q (Stone, IAEA, INDC(NDS)-0833, 2021, and for Bi arXiv:2503.19488). A site's number counts its element's sites in the structure's order. The gradients are calculated with harder PAW data than usual, which can change the gradients at elements other than Bi by about a tenth.", "Spin–orbit coupling is left out, which can move the gradients at and beside Bi. In our tests it moved some heavy elements' by next to nothing, and Bi's in Bi₂Se₃ by over half.", "The remaining notes are on the crystal's structure and ground state.", "Nearly all the compounds of Ra from which the hull is built are copies of like elements' compounds, so a missing competing phase is likelier than usual.", "The ground state's two gaps alone don't show whether spin–orbit coupling has inverted the bands.", "Without spin–orbit coupling, the gap in r²SCAN+rVV10 of a compound of Pb, Bi or Po can be far wider than the real one, as it is in PbTe and Bi₂Te₃.", "With spin–orbit coupling a gap in r²SCAN+rVV10 is usually too narrow, unless the bands are inverted, so it needn't be nearer the real one than the gap without."], "values": {"sites": {"Li1": {"Vzz_1e21_V_per_m2": -0.037, "asymmetry": 0.0, "isotope": "7Li", "quadrupole_coupling_size_MHz": 0.036, "highest_NQR_line_MHz": 0.018}, "Li2": {"Vzz_1e21_V_per_m2": 0.21, "asymmetry": 0.0, "isotope": "7Li", "quadrupole_coupling_size_MHz": 0.201, "highest_NQR_line_MHz": 0.1}, "Ra": {"Vzz_1e21_V_per_m2": -10.2, "asymmetry": 0.0}, "Bi": {"Vzz_1e21_V_per_m2": 6.66, "asymmetry": 0.0, "Vzz_axis": "along c (towards a neighbouring Li)", "isotope": "209Bi", "quadrupole_coupling_size_MHz": 67.9, "highest_NQR_line_MHz": 11.3}}}, "structure": {"cell": {"a": 4.884, "c": 27.253}, "sites": [["Li", "6c", 0, 0, 0.1377], ["Li", "6c", 0, 0, 0.4362], ["Ra", "3a", 0, 0, 0], ["Bi", "6c", 0, 0, 0.2433]], "relaxed_in": "r²SCAN+rVV10", "starting_structure": "a guess, made by putting other elements into another crystal's structure, with its cell estimated from like compounds, by learned potentials and a fit to DFT's volumes"}, "ground_state": {"method": "r²SCAN+rVV10", "program": "dft", "energy_above_hull_meV_per_atom": 0, "magnetic_order": "none"}, "notes_on_the_results": {"notes": ["By Löwdin's projections, Bi's p orbital along the axis of Vzz holds 1.48 electrons, and the two across it 1.51 each on average. These counts move charge from anions to cations, so they compare only between sites with like neighbours, and to about 0.03 electron. In our tests an imbalance of under 0.2 electron followed the gradient poorly."]}, "run_times": {"this_property": ["r²SCAN+rVV10 single point with electric field gradients (7 atoms, 256 k-points, 800 eV cutoff): 26 s on 4 vCPUs (Intel Xeon).", "r²SCAN+rVV10 single point (7 atoms, 256 k-points): 18 s on 4 vCPUs (Intel Xeon).", "Together these used 2.9 vCPU-minutes."]}}